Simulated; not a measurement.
{"formula": "SrGaAlS4", "space_group": "P4/nbm", "property": "point defect", "of": {"defect": "N on S's site"}, "method": {"name": "DD-RSH-CAM supercell at one k-point, with the atoms held where r²SCAN left them after a search in PBEsol, and corrected for its size", "program": "VASP 6.6.1, with our DFT code for the band gap and the permittivities, and pydefect 0.10.1 for the correction", "known_error": "Four deep acceptors' levels were 0.4 to 1.2 eV deeper than measured."}, "notes": ["Charges from +3 to −1 were calculated, in a supercell of 56 atoms whose images lie 11.9 Å apart. There, at one mean-value k-point, away from Γ, VASP relaxed 18 defect structures with PBEsol, and then, with r²SCAN, the best at each charge that the defect held. A relaxation stops, often at its first step in the second functional, once it is predicted to gain under 4 meV more in the first or 8 meV in the second, and that gain is counted. One that runs out of steps may have up to 50 meV left. The size correction (after Kumagai and Oba) uses a static permittivity of 7.9 to 9.5 by axis.", "Only the nearest neighbours are listed, so longer bonds may be left out.", "The remaining notes are on the crystal's structure and ground state.", "The gap in r²SCAN is typically 20 to 30% too narrow, by our tests."], "caution": "Some of these results are doubtful; see the notes after them.", "structure": {"origin_choice": 2, "cell": {"a": 7.487, "c": 5.948}, "sites": [["Sr", "2a", 0.25, 0.25, 0], ["Ga", "2d", 0.75, 0.25, 0.5], ["Al", "2c", 0.75, 0.25, 0], ["S", "8m", 0.0873, 0.9127, 0.2445]], "relaxed_in": "r²SCAN", "starting_structure": "a calculated one, made by putting other elements into a structure from the Materials Project or the Crystallography Open Database and relaxing it with the learned potential PET-OMat"}, "values": {"host_band_gap_eV": 4.66, "stable_charges": null, "transition_levels": [{"charges": "+3/+2", "above_valence_band_eV": 0.86, "below_conduction_band_eV": 3.8}, {"charges": "+2/0", "above_valence_band_eV": null, "below_conduction_band_eV": null}, {"charges": "0/-1", "above_valence_band_eV": 2.14, "below_conduction_band_eV": 2.52}]}, "ground_state": {"method": "r²SCAN", "program": "our DFT code", "energy_above_hull_meV_per_atom": 21, "magnetic_order": "none"}, "notes_on_the_results": {"notes": ["VASP then ran DD-RSH-CAM on five of the defect's structures and on the perfect cell, with the atoms held. Those are the states that were stable in r²SCAN or might become so, and the hybrid hasn't tested any other charge. The valence-band top is the perfect cell's highest level, moved by r²SCAN's step from its k-point to the true top, and the gap of 4.7 eV is DD-RSH-CAM's by our DFT code. DD-RSH-CAM's share of exact exchange falls from 100% at short range to 22% at long range, which is the inverse of the crystal's electronic permittivity, and is half way between at 0.4 Å.", "At a charge of +1 it was run only without spin, between two states that have spin. So a lower state there may have been missed, and the level that skips it isn't settled.", "As the Fermi level rises through the gap, the defect's charge seems to go from +3 to +2, then 0, then −1. (+3/+2) lies 0.86 eV above the valence-band top and 3.80 eV below the conduction-band bottom. (+2/0) isn't settled, and came out 1.21 eV above the valence-band top and 3.45 eV below the conduction-band bottom. It takes more than one electron at once, but there the charge +1 lies 0.09 eV higher, so near that a negative U isn't shown. (0/−1) lies 2.14 eV above the valence-band top and 2.52 eV below the conduction-band bottom.", "Counting from the valence-band top, the study from r²SCAN's energies, in HSE06's gap of 3.7 eV, has (+3/+2) at 0.22 eV; (+2/0) at 0.66 eV; (0/−1) at 1.42 eV. That puts (+3/+2) 3.52 eV, (+2/0) 3.08 eV and (0/−1) 2.32 eV below HSE06's conduction-band bottom.", "At a charge of −1, it has 1 Al at 1.83 Å, 1 Ga at 1.90 Å and 2 Sr at 2.63 Å, where S had 1 Al at 2.25 Å, 1 Ga at 2.30 Å and 2 Sr at 3.16 Å, and lies 0.4 Å off the site. At a charge of 0, with one unpaired electron and 87% of the atoms' spin on one N, it has 1 Al at 1.87 Å, 1 Ga at 1.93 Å and 1 Sr at 2.72 Å, where S had 1 Al at 2.25 Å, 1 Ga at 2.30 Å and 2 Sr at 3.16 Å (of which 1 Sr is now 3.74 Å away), and lies 0.6 Å off the site. At a charge of +2, with one unpaired electron and 94% of the atoms' spin on one N and one S, it has 1 S at 1.67 Å, 1 Al at 1.86 Å and 1 Ga at 1.94 Å, where S had 1 Al at 2.25 Å, 1 Ga at 2.30 Å and 2 Sr at 3.16 Å (of which 2 Sr are now 4.03 Å away), and lies 1.3 Å off the site, and one Ga atom has moved 1.3 Å off its site. At a charge of +3, it has 1 S at 1.67 Å, 1 Al at 1.82 Å and 1 Ga at 1.95 Å, where S had 1 Al at 2.25 Å, 1 Ga at 2.30 Å and 2 Sr at 3.16 Å (of which 2 Sr are now 3.87 to 4.53 Å away), and lies 1.5 Å off the site, and one S atom has moved 2.1 Å off its site, and two S have formed a bond of 2.13 Å.", "At a charge of +3, DD-RSH-CAM leaves a force of 0.7 eV/Å, net of any in the perfect cell, on an atom, so that state might gain up to some tenths of an eV by relaxing."]}, "run_times": {"this_property": ["Our DFT code, r²SCAN DFPT permittivity and Born charges with their ground state (14 atoms, 36 k-points, further k-points of its own for the field's response): 14 s on 16 vCPUs (AMD EPYC).", "Our DFT code, RPA@r²SCAN dielectric matrix at one q-point with its ground state (14 atoms, 2 k-points, 1,391 empty bands, 150 eV screening cutoff): 35 s on 16 vCPUs (AMD EPYC).", "Our DFT code, DD-RSH-CAM single point (14 atoms, 16 k-points): 26 s on 16 vCPUs (AMD EPYC).", "Our DFT code, DD-RSH-CAM's screened stand-in single point with band energies (14 atoms, 16 k-points, bands at 2 k-points): 43 s on 16 vCPUs (AMD EPYC).", "Our DFT code, r²SCAN single point (14 atoms, 36 k-points): 10 s on 4 vCPUs (AMD EPYC).", "Our DFT code, HSE06 single point with band energies (14 atoms, 16 k-points, bands at 2 k-points): 41 s on 16 vCPUs (AMD EPYC).", "Our DFT code, r²SCAN single point with band energies (14 atoms, 54 k-points, bands at 4 k-points): 9 s on 4 vCPUs (AMD EPYC).", "Our DFT code, r²SCAN DFPT Γ-point phonons, permittivity and Born charges with their ground state (14 atoms, 36 k-points, further k-points of its own for the field's response): 23 s on 16 vCPUs (AMD EPYC).", "pydefect, finite-size charge corrections, 23 runs: 2 to 3 s each on 4 vCPUs (Intel Xeon), summing to 52 s.", "Its runs, timed or not, include those on the perfect crystal, and the semilocal search for the defect's structures."]}}